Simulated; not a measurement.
{"formula": "Sr3AlSn3", "space_group": "C2/m", "property": "plasma frequency and Fermi velocity", "method": {"name": "r²SCAN", "program": "The DFT code and BoltzTraP2 26.3.1", "known_error": "In our tests on 28 metals, its plasma frequencies missed the measured ones by 13% in the median and were mostly too high, most of all in the magnets Fe and FeSn, at 1.7 and 2.6 times the measured."}, "notes": ["BoltzTraP2 interpolated the bands from 908 irreducible k-points. The sums over the Fermi surface are at 300 K, without spin–orbit coupling. The plasma frequency is Drude's, unscreened. All electrons are taken to have one mean free path λ, which isn't calculated. Correlations that make electrons heavier are left out."], "caution": "Some of these results are doubtful; see the notes after them.", "structure": {"cell": {"a": 12.226, "b": 4.935, "c": 15.638, "beta": 109.03}, "sites": [["Sr", "4i", 0.0195, 0, 0.3854], ["Sr", "4i", 0.103, 0, 0.9216], ["Sr", "4i", 0.2308, 0, 0.2288], ["Al", "4i", 0.2816, 0, 0.6077], ["Sn", "4i", 0.3375, 0, 0.4484], ["Sn", "4i", 0.3904, 0, 0.9232], ["Sn", "4i", 0.4783, 0, 0.7667]], "relaxed_in": "r²SCAN", "starting_structure": "a calculated one from the Alexandria database"}, "values": {"plasma_frequency_eV": 1.47, "rms_fermi_velocity_1e5_m_per_s": 3.3, "resistivity_times_mean_free_path_1e-16_ohm_m2": 79.0, "lowest_plasma_frequency_eV": 1.13, "highest_plasma_frequency_eV": 1.92, "resistivity_times_mean_free_path_along_best_axis_1e-16_ohm_m2": 49.3, "resistivity_times_mean_free_path_along_worst_axis_1e-16_ohm_m2": 128}, "ground_state": {"method": "r²SCAN", "program": "dft", "energy_above_hull_meV_per_atom": 27, "magnetic_order": "none"}, "notes_on_the_results": {"notes": ["The plasma frequency is 1.92 eV along b, 1.25 at 5° from a and 1.13 at 5° from the normal to the ab plane, with a root mean square of 1.47. On their own k-mesh, these sums have 0.24 states per eV and atom at the Fermi level.", "The resistivity times λ is 49.3 × 10⁻¹⁶ Ω m² along b, 102 at 5° from a and 128 at 5° from the normal to the ab plane, with a harmonic mean of 79.0.", "In this method it has few carriers, whose number rests on a slight overlap of the bands, so these figures are only rough."]}, "run_times": {"this_property": ["r²SCAN single point with band energies, 7 runs (14 atoms, 120 k-points): from 18 s (bands at 58 k-points) to 63 s (bands at 908 k-points) on 16 vCPUs (AMD EPYC), summing to 4.2 min.", "BoltzTraP2, band interpolation and Boltzmann transport, 4 runs (14 atoms, 7 bands): from 2 s (58 irreducible k-points) to 4 s (908 irreducible k-points) on 4 vCPUs (AMD EPYC), summing to 11 s.", "Together these used 67 vCPU-minutes."]}}